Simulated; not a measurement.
{"formula": "ZnP4", "space_group": "P2_1/c", "property": "electronic permittivity and Born charges", "method": {"name": "HSE06 perturbation theory, with the ions held, on the structure from r²SCAN", "program": "dft", "known_error": "In our tests of HSE06 on 19 crystals without moments, the electronic permittivity was typically 2% from the measured one, and at worst 35% too low."}, "caution": "Some of these results are doubtful; see the notes after them.", "values": {"electronic_permittivity": null, "refractive_index": null, "principal_refractive_indices": null, "birefringence": null, "reflectance_below_the_gap": null, "electronic_polarisability_Å3_per_formula_unit": null, "electronic_permittivity_tensor": null, "born_charges_e": null}, "structure": {"cell": {"a": 5.027, "b": 5.023, "c": 7.404, "beta": 100.59}, "sites": [["Zn", "2a", 0, 0, 0], ["P", "4e", 0.2398, 0.2088, 0.7466], ["P", "4e", 0.3947, 0.6141, 0.0965]], "relaxed_in": "r²SCAN", "starting_structure": "a calculated one from the Alexandria database"}, "ground_state": {"method": "r²SCAN", "program": "dft", "energy_above_hull_meV_per_atom": 49, "magnetic_order": "none"}, "notes_on_the_results": {"notes": ["The numbers that follow are only as calculated, and are too unsure to count as results. The response to a field didn't converge with the k-points of our usual mesh, and no finer one was run.", "Electronic permittivity ε∞, with the ions held: 11.22 along b, and from 9.64 to 10.99 in the plane of a and c, with a mean of 10.62. Well below the gap and above the vibrations, the mean gives a refractive index of 3.258, and the birefringence is 0.245.", "Born charges in e, as means over directions: Zn +2.78 (principal values +2.24, +2.79 and +3.31), P1 −1.30 (principal values −1.73, −1.21 and −0.95), P2 −0.09 (principal values −0.90, +0.14 and +0.48).", "Where the gap without exact exchange is narrow or closed, as it is here, HSE06's electronic permittivity can be far off.", "The structure's stability wasn't tested in HSE06. In r²SCAN a vibration at Γ is imaginary, at 27i cm⁻¹.", "The remaining notes are on the crystal's structure and ground state.", "In r²SCAN, a gap as narrow as this crystal's is often half the real one, or less."]}, "run_times": {"this_property": ["HSE06 single point (10 atoms, 48 k-points): 14 s on 16 vCPUs (Intel Xeon).", "HSE06 DFPT permittivity and Born charges with their ground state (10 atoms, 48 k-points): 15 min on 16 vCPUs (Intel Xeon).", "Together these used 4.0 vCPU-hours."]}}